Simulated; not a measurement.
{"step": "(CH3)3CNH2* → CH3C(CH2)(CH3)NH2* + H*", "covered_by": "CO*, 12 in the cell, or 10.7 a nm²", "face": "Mo(110)", "about": "Part of a network of reactions for the thermal atomic layer deposition of Mo on itself. The slab was cut from the crystal at rev-vdW-DF2's lattice (a = 3.149 Å), and is 6.7 Å thick, with its lowest 50% of atoms held. In rev-vdW-DF2's tests of this slab with Cl, CO and an adatom, a finer k-mesh than the energies' moved an energy of adsorption by up to 0.03 eV (1.5%), a wider cell (where the site was the same) by 0.02 eV (0.8%), and more held layers by 0.02 eV (0.9%), where the percentages are of those energies' mean size. ", "method": "Plane-wave PAW DFT in our DFT code. rev-vdW-DF2 made the structures and vibrations, from starts that learned potentials proposed, and r²SCAN+rVV10, optB88-vdW and RPBE are single points on those structures. optB88-vdW is close kin to rev-vdW-DF2, so their agreement shows little. RPBE has no dispersion, so it binds large fragments too weakly, to the slab and to each other. A star marks what is adsorbed. Energies are electronic, with no zero-point energy unless they say so. PET-MAD ran with D3 dispersion. The slab is Mo64, with its lowest 32 atoms held, in a cell of 1.12 nm² by 25 Å, with a dipole correction. Its k-mesh is 2×2 shifted for structures and 3×3 for energies, which are extrapolated from a Gaussian smearing of 0.2 eV. Each energy had a search for lower electronic states. rev-vdW-DF2's also tested for a magnet, and the other methods have spin only where it found one. In a bond or a structure the slab's atoms are marked (s) and the layer's (l), and z is from the slab's highest atom under the layer alone. Atoms count as bonded within 1.22 times the sum of their covalent radii plus 0.1 Å, and hollows of different stacking aren't told apart. Wavenumbers are with the slab held still, so by the reduced mass the stretch of a bond to one of its atoms is too low, by up to about half where that atom is much the lighter. The layer is held still too, so the stretch of a heavy atom's bond to one of its light atoms can be several times too low. The layer's copies are spectators, and whatever the equation names is added to them. Every structure has that same count, which stay whole on the slab but are arranged anew, and its energy is taken against the layer alone, as its own search arranged it, which needn't be the lowest way. What is added can squeeze the spectators into the rest of a small cell, which can cost more than on a wide face at this coverage. Only a metal atom that is added, bare or in a complex, may bond to spectators, and not if one of its ligands is their like. Any other bond to one counts as another species, and so as another step. Whether such a layer would form, or last at a process's temperature, isn't tested here. Each reactant and product is at its lowest found, in a cell of its own with the whole layer.", "the_layer_alone_in_rev-vdW-DF2": {"copies_by_their_bonds": {"C to 1 Mo": 8, "C to 3 Mo": 4}}, "search": "The learned potential PET-MAD began 18 scans and 40 guesses with the bonds half made, tried tops in 64 further arrangements of the spectators, and refined the lowest. DFT tried 3 of its lowest paths, and a lower one may exist. Moves between sites, of the spectators too, are taken to be faster than the step.", "known_errors": ["Against 15 barriers of small molecules on Ru, Rh, Ir and NiAl, derived from measurements (three are those of functionals that match molecular beams, one of them RPBE), the mean absolute error was 0.41 eV (46% of the mean size) in rev-vdW-DF2, 0.50 (55%) in r²SCAN+rVV10, 0.35 (39%) in optB88-vdW and 0.16 (18%) in RPBE. On average rev-vdW-DF2 put the 7 from the gas 0.56 eV (77%) too low, the 5 splittings on the surface 0.29 eV (31%) too low and the 3 recombinations 0.28 eV (22%) too high. In rev-vdW-DF2, 29 differences between them of over 0.2 eV (0.87 on average) were 58% off, and 86% had the right sign. So rev-vdW-DF2 missed our pass mark (0.2 eV and 25%, with differences under 50% off and 85% right in sign). RPBE met it. Trends between faces are barely tested. No measured case had a halogen, a precursor or a large ligand, or was on Mo or a silicide.", "That check is of clean faces. Among spectators only two values were checked, water's binding among O on Ru and CO's barrier to burning among O on Rh (with 0.44 of a layer, against the measured 0.5), and the mean absolute error was 0.18 eV (20% of the mean size) in rev-vdW-DF2, 0.33 (37%) in r²SCAN+rVV10, 0.18 (21%) in optB88-vdW and 0.27 (30%) in RPBE. These are too few for a pass.", "A lower arrangement may exist. A fragment that is no step's reactant has seldom had such a start.", "Of 161 random states and tops on covered faces, a search twice as long from another seed found one lower by over 0.1 eV for 29 (18%), by 1.12 eV at most, and only a higher one for 25. It found one for 1 of the 2 that had none.", "In 14 random cases with no spin in the narrower cells, VASP's r²SCAN+rVV10 gave the saddles' heights over their two ends within 0.008 eV of this program's on average (1.0% of their mean size), and 0.04 eV at worst."], "outcome": "The top is a saddle that was converged on DFT's forces, with a negative curvature along its mode. DFT relaxations from its two sides gave the structures before and after it. Those could stop at 0.05 eV/Å, so either may be a shelf and no true minimum.", "top_above_the_reactants_eV": {"covered": {"rev-vdW-DF2": 0.68, "r²SCAN+rVV10": 0.27, "optB88-vdW": 1.0, "RPBE": 3.17, "range": "2.90 eV, 227% of their mean size (0.73 eV without RPBE)"}, "clean": {"rev-vdW-DF2": 0.64, "r²SCAN+rVV10": 0.66, "optB88-vdW": 0.72, "RPBE": 0.87}}, "top_above_the_free_molecule_eV": {"covered": {"rev-vdW-DF2": 0.29, "r²SCAN+rVV10": -0.13, "optB88-vdW": 0.49, "RPBE": 3.21, "range": "3.34 eV, 324% of their mean size (0.62 eV without RPBE)", "signs": "differ"}, "clean": {"rev-vdW-DF2": -0.7, "r²SCAN+rVV10": -0.83, "optB88-vdW": -0.68, "RPBE": 0.5}}, "rise_of_the_top_from_the_clean_face_eV": {"rev-vdW-DF2": 1.0, "r²SCAN+rVV10": 0.7, "optB88-vdW": 1.18, "RPBE": 2.7, "range": "2.00 eV, 143% of their mean size (0.48 eV without RPBE)", "signs": "agree"}, "rates": {"about": "By transition-state theory, at kT/h over the highest in free energy of the top and the two sides, with no tunnelling, diffusion or count of equivalent paths. Where two fragments meet, a constant is per site, and is to be multiplied by both coverages. The adsorbate's atoms vibrate harmonically on a rigid slab, with imaginary modes and those under 50 cm⁻¹ raised to that, which understates the entropy of what is loosely bound. They leave out the layer's own vibrations and the entropy of its arrangements. The products apart have no energy here, so no rise to them is counted.", "°C": [200, 300, 400], "forward": {"rev-vdW-DF2_zero_point_change_to_the_top_eV": -0.08, "rev-vdW-DF2_prefactor_over_the_top_at_300_°C_per_s": "5.6e+09", "log10_rate_constant_per_s": {"rev-vdW-DF2": [3.4, 4.5, 5.2], "r²SCAN+rVV10": [7.8, 8.1, 8.3], "optB88-vdW": [0.0, 1.6, 2.8], "RPBE": [-23.0, -17.4, -13.4], "range": [30.8, 25.5, 21.7], "range_without_RPBE": [7.8, 6.5, 5.5]}}, "from_the_gas": {"about": "Of an ideal gas that is trapped at every collision, and then either leaves or takes this step, on 15 sites a nm². It assumes a free way to where the path begins, which may be a ready hole in the layer, so the real chance may be orders of magnitude lower.", "collisions_per_site_and_s_at_10_Pa": [9400.0, 8600.0, 7900.0], "log10_chance_per_collision_if_the_way_in_is_free": {"rev-vdW-DF2": [-8.7, -8.2, -7.8], "r²SCAN+rVV10": [-4.2, -4.5, -4.7], "optB88-vdW": [-10.9, -10.0, -9.3], "RPBE": [-39.8, -33.9, -29.7], "range": [35.6, 29.4, 25.0], "range_without_RPBE": [6.7, 5.5, 4.6]}}}, "in_rev-vdW-DF2": {"apart": {"(CH3)3CNH2*": "it lies clear of the slab", "H*": "H to 3 Mo"}, "along_the_path": {"before": {"eV_against_the_top_on_the_structures_mesh": -0.68, "parting_C1–H4_Å": 1.12, "bonded": "N to 1 Mo"}, "top": {"eV_against_the_top_on_the_structures_mesh": 0.0, "parting_C1–H4_Å": 1.58, "bonded": "C to 1 Mo; H to 1 Mo; N to 1 Mo"}, "after": {"eV_against_the_top_on_the_structures_mesh": -0.45, "parting_C1–H4_Å": 2.32, "bonded": "C to 1 Mo; H to 3 Mo; N to 1 Mo"}}, "at_the_top": {"bonds_to_the_slab_Å": {"C1–Mo(s)": [2.4], "H4–Mo(s)": [1.84], "N14–Mo(s)": [2.28]}, "own_bonds_Å": {"C1–C5": 1.51, "C5–C6": 1.54, "C5–C10": 1.51, "C5–N14": 1.5}, "bader_charge_e": -0.08, "bader_charges_e": {"C1": -0.24, "C5": 0.31, "C6": 0.01, "C10": 0.02, "N14": -1.04}, "work_function_eV": {"the_layer_alone": 6.63, "with_it": 5.88}, "wavenumbers_cm-1": "1066i 112 130 171 194 221 237 259 310 390 409 441 471 515 574 611 733 773 895 916 953 980 1039 1084 1112 1124 1184 1243 1318 1350 1362 1373 1395 1429 1443 1448 1572 1598 2719 2946 2971 2995 3018 3031 3042 3066 3327 3378", "to_the_nearest_spectators_Å": ["H16–O(l) 2.27", "H3–O(l) 2.33", "H15–C(l) 2.38"], "structure_Å": "C1 0.00 0.00 2.43; H2 -0.96 -0.54 2.45; H3 0.73 -0.61 2.97; H4 1.08 0.31 1.31; C5 -0.16 1.34 3.11; C6 -0.69 1.12 4.54; H7 -0.86 2.08 5.04; H8 -1.62 0.54 4.53; H9 0.05 0.56 5.13; C10 1.14 2.10 3.17; H11 1.96 1.47 3.53; H12 1.41 2.47 2.14; H13 1.09 3.01 3.78; N14 -1.16 2.16 2.34; H15 -2.09 1.81 2.59; H16 -1.13 3.12 2.71; Mo(s) -0.07 -0.38 0.05; Mo(s) -1.00 2.12 0.07; O(l) -0.12 5.14 2.92; O(l) 2.46 -2.17 2.80; C(l) -3.51 0.10 1.74"}}, "notes": ["(CH3)3CNH2* is bound differently on the clean face (N to 1 Mo), so the two faces' values are of unlike states."], "doubts": ["The barrier to getting through the layer from the gas has no estimate here, and may be what limits this step."], "run_times": ["a search for a fragment's layers with the learned potential PET-MAD (104 atoms): 2,762 s on 16 vCPUs (AMD EPYC).", "anneals by molecular dynamics, and relaxations with a learned potential, and not DFT (88 atoms): 91 s on one shared H100.", "relaxations with a learned potential, and not DFT (88 atoms): 1 s on one shared H100.", "rev-vdW-DF2 relaxation of a slab in our DFT code, 4 runs (88 atoms): 81 to 189 s each on 16 vCPUs (AMD EPYC).", "rev-vdW-DF2 single point on a slab in our DFT code, with a search for lower electronic states, 4 runs (88 to 104 atoms): 43 to 502 s each on 16 vCPUs (AMD EPYC, Intel Xeon).", "a search for a fragment's poses with the learned potential PET-MAD (80 atoms): 191 s on 16 vCPUs (AMD EPYC).", "a search for a step's saddles with the learned potential PET-MAD, 2 runs (80 to 104 atoms): 791 to 1,367 s each on 16 vCPUs (AMD EPYC).", "a search for a fragment's poses among spectators with the learned potential PET-MAD (104 atoms): 410 s on 16 vCPUs (Intel Xeon).", "rev-vdW-DF2 search for a saddle and its ends in our DFT code, with the learned potential PET-MAD choosing the steps (104 atoms): 1,204 s on 16 vCPUs (Intel Xeon).", "r²SCAN+rVV10 single point on a slab in our DFT code, with a search for lower electronic states, 2 runs (88 to 104 atoms): 214 to 404 s each on 16 vCPUs (AMD EPYC, Intel Xeon).", "optB88-vdW single point on a slab in our DFT code, with a search for lower electronic states, 2 runs (88 to 104 atoms): 65 to 144 s each on 16 vCPUs (AMD EPYC, Intel Xeon).", "RPBE single point on a slab in our DFT code, with a search for lower electronic states, 2 runs (88 to 104 atoms): 53 to 74 s each on 16 vCPUs (AMD EPYC).", "rev-vdW-DF2 force constants of an adsorbate by finite differences in our DFT code, 3 runs (104 atoms): 638 to 1,134 s each on 16 vCPUs (AMD EPYC, Intel Xeon)."]}